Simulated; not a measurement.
{"formula": "Ti3Au2Ga", "space_group": "P4/mmm", "property": "plasma frequency and Fermi velocity", "method": {"name": "r²SCAN", "program": "The DFT code and BoltzTraP2 26.3.1", "known_error": "In our tests on 28 metals, its plasma frequencies missed the measured ones by 13% in the median and were mostly too high, most of all in the magnets Fe and FeSn, at 1.7 and 2.6 times the measured."}, "notes": ["BoltzTraP2 interpolated the bands from 207 irreducible k-points. The sums over the Fermi surface are at 300 K, without spin–orbit coupling. The plasma frequency is Drude's, unscreened. All electrons are taken to have one mean free path λ, which isn't calculated. Correlations that make electrons heavier are left out.", "These are the figures of the magnetic order that is given, and can change much with that order.", "The remaining notes are on the crystal's structure and ground state.", "r²SCAN can give a metal moments that are too large, or that the real one lacks, and can choose the wrong order."], "caution": "The crystal's structure or ground state is in some doubt; see the notes after the results.", "structure": {"cell": {"a": 2.898, "c": 11.777}, "sites": [["Ti", "1a", 0, 0, 0], ["Ti", "2g", 0, 0, 0.3393], ["Au", "2h", 0.5, 0.5, 0.1691], ["Ga", "1d", 0.5, 0.5, 0.5]], "relaxed_in": "r²SCAN", "starting_structure": "a calculated one from the Alexandria database"}, "values": {"plasma_frequency_eV": 4.74, "rms_fermi_velocity_1e5_m_per_s": 5.05, "resistivity_times_mean_free_path_1e-16_ohm_m2": 11.9, "lowest_plasma_frequency_eV": 3.08, "highest_plasma_frequency_eV": 5.38, "resistivity_times_mean_free_path_along_best_axis_1e-16_ohm_m2": 9.31, "resistivity_times_mean_free_path_along_worst_axis_1e-16_ohm_m2": 26.2, "spin_polarisation_of_current_percent": 2}, "ground_state": {"method": "r²SCAN", "program": "dft", "energy_above_hull_meV_per_atom": 31, "magnetic_order": "ferrimagnetic", "kind_of_order_is_decided_in_this_method": false}, "notes_on_the_results": {"notes": ["The plasma frequency is 5.38 eV in the ab plane and 3.08 along c, with a root mean square of 4.74.", "The resistivity times λ is 9.31 × 10⁻¹⁶ Ω m² in the ab plane and 26.2 along c, with a harmonic mean of 11.9.", "The mean plasma frequency is 3.38 eV for the majority spin and 3.32 eV for the minority spin, which add in squares. In these sums the two spins have 0.30 and 0.26 states per eV and atom, with root-mean-square velocities of 4.92 and 5.20 × 10⁵ m/s. With one relaxation time, the current's spin polarisation is 2%, in favour of the majority spin.", "The remaining notes are on the crystal's structure and ground state.", "The magnetic order is undecided, since the lowest states are too close to rank with confidence."]}, "run_times": {"this_property": ["r²SCAN single point with band energies, 3 runs (6 atoms, 1,152 k-points, spin-polarised): from 12 s (bands at 84 k-points) to 23 s (bands at 320 k-points) on 16 vCPUs (AMD EPYC), summing to 56 s.", "BoltzTraP2, band interpolation and Boltzmann transport, 2 runs (6 atoms, 11 bands): 14 s (207 irreducible k-points) and 16 s (84 irreducible k-points) on 4 vCPUs (Intel Xeon).", "Together these used 17 vCPU-minutes."]}}